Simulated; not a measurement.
{"formula": "Rb3AcU2Te6", "space_group": "C2/m", "property": "electric field gradients and quadrupole couplings", "method": {"name": "r²SCAN+rVV10", "program": "dft", "known_error": "In our tests on 74 crystals, none a known magnet or with a U, 83 quadrupole couplings lay typically 10% from the measured ones, but small ones can be far off, and in four salts with nearly degenerate d orbitals Fe's Mössbauer splittings were mostly 1.6 to 3 times too large."}, "notes": ["The gradients are for atoms at rest. Vzz is the tensor's principal value of largest size. A coupling is the size of eQVzz/h, for the isotope's tabulated quadrupole moment Q (Stone, IAEA, INDC(NDS)-0833, 2021). A site's number counts its element's sites in the structure's order.", "Spin–orbit coupling is left out, which can move the gradients at and beside U and Te. In our tests it moved some heavy elements' by next to nothing, and Bi's in Bi₂Se₃ by over half.", "We haven't compared a gradient at Ac with measurement, so the known error doesn't cover it.", "The gradients are those of the magnetic state, whose order, uneven filling of the orbitals or slight distortion can give a site a gradient or an asymmetry that the structure's symmetry forbids. Where it makes a site's atoms differ, the largest is given. An NQR line leaves out the hyperfine field of that order, which would split it.", "The remaining notes are on the crystal's structure and ground state.", "A partly filled 5f shell has several states in r²SCAN, and a calculation can end in one that is up to 0.1 eV per atom above the lowest, with another gap and another ranking of the magnetic orders.", "The ground state's moments on uranium are the spins alone, without the orbital moments that spin–orbit coupling brings. The real moments on uranium, and their order, may be quite different, or they may vanish.", "The ground state's two gaps alone don't show whether spin–orbit coupling has inverted the bands.", "With spin–orbit coupling a gap in r²SCAN+rVV10 is usually too narrow, unless the bands are inverted, so it needn't be nearer the real one than the gap without.", "r²SCAN+rVV10 can choose the wrong magnetic order, or give one to a crystal that really has none."], "caution": "The crystal's structure or ground state is in some doubt; see the notes after the results.", "values": {"sites": {"Rb1": {"Vzz_1e21_V_per_m2": -2.71, "asymmetry": 0.03, "Vzz_axis": "at 34° to its shortest bond (to Te)", "isotope": "87Rb", "quadrupole_coupling_size_MHz": 8.74, "highest_NQR_line_MHz": 4.37}, "Rb2": {"Vzz_1e21_V_per_m2": -2.53, "asymmetry": 0.09, "Vzz_axis": "at 44° to its shortest bond (to Te)", "isotope": "87Rb", "quadrupole_coupling_size_MHz": 8.18, "highest_NQR_line_MHz": 4.09}, "Ac": {"Vzz_1e21_V_per_m2": 6.36, "asymmetry": 0.04}, "U": {"Vzz_1e21_V_per_m2": null}, "Te1": {"Vzz_1e21_V_per_m2": -1.22, "asymmetry": 0.08}, "Te2": {"Vzz_1e21_V_per_m2": -1.1, "asymmetry": 0.19}}}, "structure": {"cell": {"a": 8.148, "b": 14.113, "c": 8.869, "beta": 107.86}, "sites": [["Rb", "2a", 0, 0, 0], ["Rb", "4g", 0, 0.3365, 0], ["Ac", "2d", 0, 0.5, 0.5], ["U", "4h", 0, 0.1671, 0.5], ["Te", "4i", 0.2255, 0, 0.7099], ["Te", "8j", 0.2428, 0.3278, 0.7111]], "relaxed_in": "r²SCAN+rVV10", "starting_structure": "a calculated one from the Alexandria database"}, "ground_state": {"method": "r²SCAN+rVV10", "program": "dft", "energy_above_hull_meV_per_atom": 4, "magnetic_order": "ferromagnetic", "kind_of_order_is_decided_in_this_method": false}, "notes_on_the_results": {"notes": ["In 10²¹ V/m², Vzz comes out as +0.77 (asymmetry 0.17) at U. That isn't given as a value, since the f shell may be partly filled, and this calculation can't be relied on for which of its orbitals are filled.", "The remaining notes are on the crystal's structure and ground state.", "The magnetic order is undecided, since the lowest states are too close to rank with confidence.", "The gap depends on the order: in r²SCAN+rVV10 and on the same k-points, another state, with opposed spins and no net moment, has a gap that is 0.09 eV wider.", "In r²SCAN+rVV10, a gap as narrow as this crystal's is often half the real one, or less."]}, "run_times": {"this_property": ["r²SCAN+rVV10 single point with electric field gradients (12 atoms, 100 k-points, spin-polarised): 5.0 min on 16 vCPUs (Intel Xeon)."]}}